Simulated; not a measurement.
{"formula": "SrIr2Si2", "space_group": "P4/nmm", "property": "optical response and colour of a metal", "method": {"name": "r²SCAN", "program": "dft", "known_error": "In our tests on 21 metals, its reflectance near 633 nm missed the measured one by 4 percentage points in the median, but by 19 to 28 in copper, TiN and AuAl₂, and in an earlier test by 38 in VN."}, "notes": ["The spectrum is that of independent particles, without local fields or spin–orbit coupling. The free electrons' damping isn't calculated, but taken as 0.1 eV. The transitions between bands are smeared by 0.1 eV, and their lifetimes, which would smooth peaks and dips, are left out.", "A reflectance is a flat surface's at normal incidence, and the colour is that of its mirror reflection in daylight. They and ε are means over polarisations. The film is free-standing and has that mean ε, and the sunlight is AM1.5G. The sphere is far smaller than the wavelength, and a value for a range is a mean over photon energy.", "The lowest plasmon is taken as the first energy at which ε₁ rises through zero with an ε₂ under 2, or under 5 if that zero is sharp. The strongest peak of energy loss can lie far higher. Over 8 eV ε₁ often grazes zero, so the plasmon can be many eV wide, and another zero could have counted. Its energy hasn't been tested against measurement."], "values": {"unscreened_plasma_energy_of_free_electrons_eV": 4.12, "least_unscreened_plasma_energy_over_polarisations_eV": 2.07, "polarisation_of_plasmon_and_onset": "across c", "lowest_plasmon_eV": 17.13, "interband_onset_eV": null, "reflectance_percent": {"450 nm": 46, "550 nm": 48, "633 nm": 57, "650 nm": 57}, "permittivity_at_633_nm": {"ε1": -5.1, "ε2": 13}, "interband_ε2": {"0.5 eV": 53, "0.75 eV": 44, "1 eV": 41, "1.25 eV": 33, "1.5 eV": 21, "2 eV": 12, "3 eV": 11, "5 eV": 5.3}, "plasmonic_quality_−ε1/ε2_at_633_nm": 0.38, "colour_CIELAB": {"L*": 76, "a*": 6, "b*": 4, "C*": 7}, "sunlight_absorbed_by_an_opaque_piece_percent": 41, "daylight_through_a_10_nm_film_percent": 35, "width_of_hyperbolic_range_eV": 0.0, "absorption_of_a_small_sphere_in_water_um2_per_um3": {"400 to 700 nm": 20, "700 to 1350 nm": 5.9}, "mean_interband_ε2_from_800_to_2500_nm": 37}, "structure": {"origin_choice": 2, "cell": {"a": 4.173, "c": 10.113}, "sites": [["Sr", "2c", 0.25, 0.25, 0.2522], ["Ir", "2a", 0.75, 0.25, 0], ["Ir", "2c", 0.25, 0.25, 0.6243], ["Si", "2b", 0.75, 0.25, 0.5], ["Si", "2c", 0.25, 0.25, 0.8774]], "relaxed_in": "r²SCAN", "starting_structure": "a calculated one from the Alexandria database"}, "ground_state": {"method": "r²SCAN", "program": "dft", "energy_above_hull_meV_per_atom": 81, "magnetic_order": "none"}, "notes_on_the_results": {"notes": ["The free electrons' plasma energy is 4.12 eV (4.8 across c and 2.1 along c). The plasmon is given for light polarised across c, where the crystal conducts best. That polarisation's ε₁ first rises through zero at 2.05 eV, but with an ε₂ of 13 that is too damped to count as a plasmon. The lowest zero that is sharp, or has little loss, is the plasmon at 17.13 eV.", "For light polarised across c, the ε₂ of the transitions between bands is already over 1 at 0.3 eV, the lowest energy that is looked at, so no onset is given. A clear window, in which it stays under 1 just above the plasmon, is looked for only where the plasmon lies under 5 eV.", "At 633 nm, by axis, ε is −0.99 + 14i across c and −13 + 12i along c. Depending on the polarisation, it reflects 49% across c and 72% along c, a contrast of 23 points.", "The absorption of a small sphere of it in water has no strong, clear peak between 0.5 and 5 eV, but rises to 51 μm² per μm³ by 5 eV. The sphere's plasmon needs ε₁ near −3.5 and a small ε₂.", "From 2.05 eV to 2.92 eV, ε₁ is negative for one polarisation and positive for another, and that is the widest of several such stretches. But to count as hyperbolic it has to be larger in size than ε₂ in both, and no such range is 0.05 eV wide. Within that stretch it comes nearest at 2.72 eV, where ε is −2.6 + 13i across c and 3.7 + 9.0i along c.", "The remaining notes are on the crystal's structure and ground state.", "The crystal lies 81 meV per atom above another structure of this formula, one built by analogy with a form of BaIr₂Si₂, in space group P2_1/c."]}, "run_times": {"this_property": ["r²SCAN single point with independent-particle optics (10 atoms, 384 k-points, 192-point k-mesh for the optics, 139 bands, k·p interpolation between the k-points): 2.8 min on 4 vCPUs (Intel Xeon)."]}}